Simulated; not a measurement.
{"formula": "UIr2", "space_group": "Fd-3m", "property": "relaxed structure and formation energy", "method": {"name": "r²SCAN", "program": "dft", "known_error": "On compounds of Pa to Cm in our tests, with or without rVV10, it missed over 50 measured formation enthalpies by 0.07 to 0.08 eV per atom and 147 volumes by 2.2% on average."}, "notes": ["A learned potential took the relaxation's first steps, and DFT finished it. No distortion of lower symmetry was looked for, except any that an order of spins or orbitals brings, so the crystal may be unstable against one.", "The values with spin–orbit coupling rest on a further run, with no atom moved and the spins started along c. All the others leave it out. With Pa to Cm we haven't tested the coupling's effect on the formation energy, which can differ much between functionals.", "The hull is built from a list of measured and predicted phases of these elements, in the same method. Most of those were relaxed by a learned potential and then loosely by DFT, which in a few left the potential's cell as it was.", "In our tests the cohesive energies of 22 transition metals missed by 0.4 eV per atom on average, and a compound carries its elements' errors in proportion.", "In our tests the cohesive energies of Th to Cm missed by up to 1 eV per atom.", "The states at the Fermi level are averaged over about 0.1 eV.", "The formation energy is relative to α-U and fcc Ir.", "Our list of phases has no other structure of this formula, so none was compared.", "A partly filled 5f shell has several states in r²SCAN, and a calculation can end in one that is up to 0.1 eV per atom above the lowest, with another gap and another ranking of the magnetic orders. In our tests, r²SCAN's volumes for metals with moments on uranium ran from 4% too small to 7% too large.", "The moments on uranium are the spins alone, without the orbital moment, which opposes the spin and is usually as large or larger. The real moments on uranium, and their order, may be quite different, and in many such metals they vanish.", "Uranium has no stable isotope, so this crystal is radioactive.", "DFT can miss strong correlation in the 5f bands of uranium, so the real states at the Fermi level may be quite different.", "r²SCAN can give a metal moments that are too large, or that the real one lacks, and can choose the wrong order."], "values": {"formation_energy_eV_per_atom": -0.676, "energy_above_hull_meV_per_atom": 0, "cohesive_energy_eV_per_atom": 7.25, "band_gap_eV": 0.0, "states_at_fermi_level_per_eV_per_atom": 1.34, "unenhanced_sommerfeld_coefficient_mJ_per_K2_per_mol_of_atoms": 3.15, "density_g_per_cm3": 19.38, "volume_Å3_per_atom": 17.78, "magnetic_order": "ferromagnetic", "kind_of_order_is_decided_in_this_method": true, "net_moment_μB_per_formula_unit": 2.08, "formation_energy_with_spin_orbit_eV_per_atom": -0.729, "band_gap_with_spin_orbit_eV": 0.0, "states_at_fermi_level_with_spin_orbit_per_eV_per_atom": 1.33, "dimensions_of_bonding": 3, "is_polar": false, "nearest_neighbours_Å": {"Ir–Ir": 2.66, "U–Ir": 3.12}, "neighbours": {"U": "12 Ir at 3.12 Å and 4 U at 3.26 Å", "Ir": "6 Ir at 2.66 Å and 6 U at 3.12 Å [icosahedron]"}, "lowest_mixture_of_other_formulas": [{"formula": "UIr3", "space_group": "Pm-3m", "share_of_atoms": 0.667, "formation_energy_eV_per_atom": -0.669}, {"formula": "UIr", "space_group": "Cmcm", "share_of_atoms": 0.333, "formation_energy_eV_per_atom": -0.68, "structure_is_from": "the Materials Project"}], "energy_above_that_mixture_meV_per_atom": -3}, "measured": ["Measured at an unlisted temperature: a = 7.509 Å (Heal and Williams, Acta Crystallographica 8, 494, 1955; COD 2310904). The relaxed volume is 0.8% larger.", "Measured: Sommerfeld coefficient 17.3 mJ/(K²·mol of atoms).", "Measured: band gap 0 eV (a metal, no gap).", "Measured: density 19.62 g/cm³ (MgCu2 type (C15), 293 K, X-ray powder diffraction).", "Measured: volume 17.64 Å³/atom (diffraction)."], "structure": {"origin_choice": 2, "cell": {"a": 7.528}, "sites": [["U", "8a", 0.125, 0.125, 0.125], ["Ir", "16d", 0.5, 0.5, 0.5]], "relaxed_in": "r²SCAN", "before_relaxation": {"source": "a measured one from the Crystallography Open Database", "space_group": "Fd-3m", "origin_choice": 2, "cell": {"a": 7.509}, "sites": [["U", "8a", 0.125, 0.125, 0.125], ["Ir", "16d", 0.5, 0.5, 0.5]]}}, "notes_on_the_results": {"notes": ["The relaxed crystal is itself among the listed phases, and the Materials Project or the COD lists a sample in its space group."]}, "run_times": {"relaxation_and_ground_state": ["r²SCAN single point, 10 runs: from 4 s (6 atoms, 432 k-points, light settings) to 3.2 min (24 atoms, 108 k-points, spin-polarised, light settings) on 4 vCPUs, summing to 7.6 min.", "r²SCAN single point, 2 runs (spin-polarised): 81 s (12 atoms, 512 k-points) and 4.8 min (24 atoms, 256 k-points) on 16 vCPUs.", "r²SCAN relaxation (6 atoms, 7×7×7 k-mesh, spin-polarised, 5 steps): 31 s on 4 vCPUs (Intel Xeon 6975P-C).", "r²SCAN relaxation (12 atoms, 196 k-points, spin-polarised, 5 steps): 75 s on 16 vCPUs (Intel Xeon).", "r²SCAN relaxation (24 atoms, 256 k-points, spin-polarised, 5 steps): 81 s on one H100 GPU.", "r²SCAN single point with band energies (6 atoms, 1,024 k-points, bands at 83 k-points, spin-polarised): 2.4 min on 4 vCPUs (AMD EPYC 7R43).", "r²SCAN single point with density of states (6 atoms, 6×6×6 k-mesh, 12×12×12 k-mesh for the density of states, spin-polarised): 48 s on 4 vCPUs (Intel Xeon Platinum 8259CL).", "r²SCAN+SOC single point with density of states (6 atoms, 6×6×6 k-mesh, 12×12×12 k-mesh for the density of states): 3.1 min on 4 vCPUs (AMD EPYC).", "Together these used 2.9 vCPU-hours and 81 s of an H100."]}}